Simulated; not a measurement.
{"series": "Selective deposition: a molecule's loss from a layer of each inhibitor on methylated amorphous SiO₂ (a model of SiOCH), with 2.8 Si–CH₃ and 1.4 OH per nm², by H₂O [water]", "what_changes": "the inhibitor", "about": "These values are gathered from the members' own records, and the series may have further members that aren't given here. A pair of members is compared in the methods that have both. The methods disagree on it if two put it in opposite orders, each by more than any stated margin, and it's otherwise too close to tell if one is within that margin. Signs are counted likewise. A percentage is null where the mean size is within the margin. Agreement between methods doesn't show that they're right.", "quantities": [{"quantity": "the energy of the fastest reaction's top, from the reactants, in eV", "methods_and_checks": ["Each member is the first loss from one small, full layer, of a molecule from its better-held half (or of the nearest pairs, for a disulfide). A molecule's going back as it came is left out of the losses by heat. Which sorts were searched depends on what lies near those molecules, such as a proton of the face's, so a difference between members may be their packings' doing. A lower path, or another reaction altogether, may exist. Plane-wave PAW DFT on slabs in the DFT code. Learned potentials proposed the structures, r²SCAN+rVV10 converged them, and any other method is a single point on those. Energies have no zero-point terms. The fastest of the searched reactions is taken for each member, by transition-state theory at 250 °C and 10 Pa, so its sort can change along the series. No rate can exceed the gas's collisions with a site. A star marks what is bound to the surface, and an amorphous face is one small patch, whose sites may not be typical. A product can fall back until its by-product leaves, or until a further step uses it up, which is assumed to take a second. An H atom that splits off an arriving molecule on a metal is assumed not to return. This method's transition states missed our check against measurements: r²SCAN+rVV10 put 18 of 19, mostly of small molecules on silicon and metals, lower against the gas than experiments do, and was off by 0.38 eV on average (76% of their mean size, or 3.7 decades in a rate at 250 °C), and rev-vdW-DF2 by 0.30 eV (59%). A second check judged r²SCAN+rVV10's mean errors by pass marks that we fixed beforehand. Its measurements are mostly of small molecules, and its desorptions mostly of weakly bound ones, near 200 K. The 55 free-energy barriers to desorption from metals were 22% off, mostly too high, which passes, but is no better than guessing one value for all (rev-vdW-DF2 was 30% off, mostly too low, and misses). Without Au and Ag r²SCAN+rVV10's error is 32%, which would miss. The 31 on bare oxides and graphite were 18% off, which passes (rev-vdW-DF2 was 29% off, and misses). The 20 prefactors of desorption were 1.5 decades off, mostly too high, which only just passes, but is no better than guessing one value for all. The 16 free-energy barriers to a first reaction on metals were 26% off, mostly too low, which misses (rev-vdW-DF2 was 26% off, mostly too low, and misses). The 14 free-energy barriers to a layer's decomposition on metals were 51% off, mostly too high, which misses, and is no better than guessing one value for all (rev-vdW-DF2 was 50% off, and misses). The worst was four times too high, in a perfect layer that left its fragments no free site, and 3 more layers gave no value. The 10 chances that a precursor reacts at a collision were 4.2 decades off, too high in 8, which misses, and is no better than guessing one value for all (rev-vdW-DF2 was 4.0 decades off, too high in 8, and misses). About half of those references are our estimates from the dose that saturates a face, whereas the calculation is for its best site. The 12 chances that H₂ or CH₄ reacts at a collision with a metal were 1.6 decades off, too high in 12, which passes (rev-vdW-DF2 was 1.0 decades off, too high in 10, and passes). The 43 full layers' densities were 27% off, which misses. On metals the outcome was right for 42 of 43 molecules that react on heating, and 18 of 27 that leave whole, which misses. Another 5 of its slowest cases hadn't ended. No rate was checked for a precursor of Mo, Ru or Hf, on a native oxide, or for any precursor on a layer. These are calculated steps on ideal slabs, and no forecast of whether or where a film grows, even where the methods agree. A rule that we built on such steps called 22 of 50 published cases of selective deposition rightly (44%), where always saying “no selectivity” gets 25."], "members": [{"member": "SiMe₂(NMe₂)₂ [bis(dimethylamino)dimethylsilane]", "note": "C₄H₁₂NSi* + H₂O → C₄H₁₃NOSi + H*.", "r²SCAN+rVV10": 1.25, "rev-vdW-DF2": 1.21, "optB88-vdW": 1.22, "HSE06-D3(BJ)": 1.38, "ωB97M-V": 1.32}, {"member": "SiMe₃(NMe₂) [(dimethylamino)trimethylsilane]", "note": "C₃H₉Si* + H₂O → C₃H₁₀OSi + H*.", "r²SCAN+rVV10": 1.09, "rev-vdW-DF2": 1.06, "optB88-vdW": 1.05, "HSE06-D3(BJ)": 1.21, "ωB97M-V": 1.15}], "agreement": {"margin": 0.03, "all methods": {"on_each_member's_sign": {"agree": 2, "disagree": 0}, "on_each_pair's_order": {"agree": 1, "disagree": 0}}, "rev-vdW-DF2 against r²SCAN+rVV10": {"on_each_member's_sign": {"agree": 2, "disagree": 0}, "on_each_pair's_order": {"agree": 1, "disagree": 0}, "mean_difference": -0.035, "mean_absolute_difference_as_percent_of_the_mean_size": 3.0, "mean_absolute_difference_in_changes_between_members_as_percent_of_their_mean_size": 6.3}, "optB88-vdW against r²SCAN+rVV10": {"on_each_member's_sign": {"agree": 2, "disagree": 0}, "on_each_pair's_order": {"agree": 1, "disagree": 0}, "mean_difference": -0.035, "mean_absolute_difference_as_percent_of_the_mean_size": 3.0, "mean_absolute_difference_in_changes_between_members_as_percent_of_their_mean_size": 6.3}, "HSE06-D3(BJ) against r²SCAN+rVV10": {"on_each_member's_sign": {"agree": 2, "disagree": 0}, "on_each_pair's_order": {"agree": 1, "disagree": 0}, "mean_difference": 0.125, "mean_absolute_difference_as_percent_of_the_mean_size": 10.7, "mean_absolute_difference_in_changes_between_members_as_percent_of_their_mean_size": 6.3}, "ωB97M-V against r²SCAN+rVV10": {"on_each_member's_sign": {"agree": 2, "disagree": 0}, "on_each_pair's_order": {"agree": 1, "disagree": 0}, "mean_difference": 0.065, "mean_absolute_difference_as_percent_of_the_mean_size": 5.6, "mean_absolute_difference_in_changes_between_members_as_percent_of_their_mean_size": 6.3}}}, {"quantity": "the fastest reaction's barrier from the bound molecule, in eV", "methods_and_checks": ["Each member is the first loss from one small, full layer, of a molecule from its better-held half (or of the nearest pairs, for a disulfide). A molecule's going back as it came is left out of the losses by heat. Which sorts were searched depends on what lies near those molecules, such as a proton of the face's, so a difference between members may be their packings' doing. A lower path, or another reaction altogether, may exist. Plane-wave PAW DFT on slabs in the DFT code. Learned potentials proposed the structures, r²SCAN+rVV10 converged them, and any other method is a single point on those. Energies have no zero-point terms. The fastest of the searched reactions is taken for each member, by transition-state theory at 250 °C and 10 Pa, so its sort can change along the series. No rate can exceed the gas's collisions with a site. A star marks what is bound to the surface, and an amorphous face is one small patch, whose sites may not be typical. A product can fall back until its by-product leaves, or until a further step uses it up, which is assumed to take a second. An H atom that splits off an arriving molecule on a metal is assumed not to return. This method's transition states missed our check against measurements: r²SCAN+rVV10 put 18 of 19, mostly of small molecules on silicon and metals, lower against the gas than experiments do, and was off by 0.38 eV on average (76% of their mean size, or 3.7 decades in a rate at 250 °C), and rev-vdW-DF2 by 0.30 eV (59%). A second check judged r²SCAN+rVV10's mean errors by pass marks that we fixed beforehand. Its measurements are mostly of small molecules, and its desorptions mostly of weakly bound ones, near 200 K. The 55 free-energy barriers to desorption from metals were 22% off, mostly too high, which passes, but is no better than guessing one value for all (rev-vdW-DF2 was 30% off, mostly too low, and misses). Without Au and Ag r²SCAN+rVV10's error is 32%, which would miss. The 31 on bare oxides and graphite were 18% off, which passes (rev-vdW-DF2 was 29% off, and misses). The 20 prefactors of desorption were 1.5 decades off, mostly too high, which only just passes, but is no better than guessing one value for all. The 16 free-energy barriers to a first reaction on metals were 26% off, mostly too low, which misses (rev-vdW-DF2 was 26% off, mostly too low, and misses). The 14 free-energy barriers to a layer's decomposition on metals were 51% off, mostly too high, which misses, and is no better than guessing one value for all (rev-vdW-DF2 was 50% off, and misses). The worst was four times too high, in a perfect layer that left its fragments no free site, and 3 more layers gave no value. The 10 chances that a precursor reacts at a collision were 4.2 decades off, too high in 8, which misses, and is no better than guessing one value for all (rev-vdW-DF2 was 4.0 decades off, too high in 8, and misses). About half of those references are our estimates from the dose that saturates a face, whereas the calculation is for its best site. The 12 chances that H₂ or CH₄ reacts at a collision with a metal were 1.6 decades off, too high in 12, which passes (rev-vdW-DF2 was 1.0 decades off, too high in 10, and passes). The 43 full layers' densities were 27% off, which misses. On metals the outcome was right for 42 of 43 molecules that react on heating, and 18 of 27 that leave whole, which misses. Another 5 of its slowest cases hadn't ended. No rate was checked for a precursor of Mo, Ru or Hf, on a native oxide, or for any precursor on a layer. These are calculated steps on ideal slabs, and no forecast of whether or where a film grows, even where the methods agree. A rule that we built on such steps called 22 of 50 published cases of selective deposition rightly (44%), where always saying “no selectivity” gets 25."], "members": [{"member": "SiMe₂(NMe₂)₂ [bis(dimethylamino)dimethylsilane]", "note": "C₄H₁₂NSi* + H₂O → C₄H₁₃NOSi + H*.", "r²SCAN+rVV10": 1.59, "rev-vdW-DF2": 1.49, "optB88-vdW": 1.56, "HSE06-D3(BJ)": 1.68, "ωB97M-V": 1.63}, {"member": "SiMe₃(NMe₂) [(dimethylamino)trimethylsilane]", "note": "C₃H₉Si* + H₂O → C₃H₁₀OSi + H*.", "r²SCAN+rVV10": 1.44, "rev-vdW-DF2": 1.35, "optB88-vdW": 1.39, "HSE06-D3(BJ)": 1.51, "ωB97M-V": 1.47}], "agreement": {"margin": 0.03, "all methods": {"on_each_member's_sign": {"agree": 2, "disagree": 0}, "on_each_pair's_order": {"agree": 1, "disagree": 0}}, "rev-vdW-DF2 against r²SCAN+rVV10": {"on_each_member's_sign": {"agree": 2, "disagree": 0}, "on_each_pair's_order": {"agree": 1, "disagree": 0}, "mean_difference": -0.095, "mean_absolute_difference_as_percent_of_the_mean_size": 6.3, "mean_absolute_difference_in_changes_between_members_as_percent_of_their_mean_size": 6.7}, "optB88-vdW against r²SCAN+rVV10": {"on_each_member's_sign": {"agree": 2, "disagree": 0}, "on_each_pair's_order": {"agree": 1, "disagree": 0}, "mean_difference": -0.04, "mean_absolute_difference_as_percent_of_the_mean_size": 2.6, "mean_absolute_difference_in_changes_between_members_as_percent_of_their_mean_size": 13.3}, "HSE06-D3(BJ) against r²SCAN+rVV10": {"on_each_member's_sign": {"agree": 2, "disagree": 0}, "on_each_pair's_order": {"agree": 1, "disagree": 0}, "mean_difference": 0.08, "mean_absolute_difference_as_percent_of_the_mean_size": 5.3, "mean_absolute_difference_in_changes_between_members_as_percent_of_their_mean_size": 13.3}, "ωB97M-V against r²SCAN+rVV10": {"on_each_member's_sign": {"agree": 2, "disagree": 0}, "on_each_pair's_order": {"agree": 1, "disagree": 0}, "mean_difference": 0.035, "mean_absolute_difference_as_percent_of_the_mean_size": 2.3, "mean_absolute_difference_in_changes_between_members_as_percent_of_their_mean_size": 6.7}}}, {"quantity": "the fastest reaction's effective free-energy barrier G at 250 °C and 10 Pa, in eV, such that its rate for a site is (kT/h) exp(−G/kT)", "methods_and_checks": ["Each member is the first loss from one small, full layer, of a molecule from its better-held half (or of the nearest pairs, for a disulfide). A molecule's going back as it came is left out of the losses by heat. Which sorts were searched depends on what lies near those molecules, such as a proton of the face's, so a difference between members may be their packings' doing. A lower path, or another reaction altogether, may exist. Plane-wave PAW DFT on slabs in the DFT code. Learned potentials proposed the structures, r²SCAN+rVV10 converged them, and any other method is a single point on those. Energies have no zero-point terms. The fastest of the searched reactions is taken for each member, by transition-state theory at 250 °C and 10 Pa, so its sort can change along the series. No rate can exceed the gas's collisions with a site. A star marks what is bound to the surface, and an amorphous face is one small patch, whose sites may not be typical. A product can fall back until its by-product leaves, or until a further step uses it up, which is assumed to take a second. An H atom that splits off an arriving molecule on a metal is assumed not to return. This method's transition states missed our check against measurements: r²SCAN+rVV10 put 18 of 19, mostly of small molecules on silicon and metals, lower against the gas than experiments do, and was off by 0.38 eV on average (76% of their mean size, or 3.7 decades in a rate at 250 °C), and rev-vdW-DF2 by 0.30 eV (59%). A second check judged r²SCAN+rVV10's mean errors by pass marks that we fixed beforehand. Its measurements are mostly of small molecules, and its desorptions mostly of weakly bound ones, near 200 K. The 55 free-energy barriers to desorption from metals were 22% off, mostly too high, which passes, but is no better than guessing one value for all (rev-vdW-DF2 was 30% off, mostly too low, and misses). Without Au and Ag r²SCAN+rVV10's error is 32%, which would miss. The 31 on bare oxides and graphite were 18% off, which passes (rev-vdW-DF2 was 29% off, and misses). The 20 prefactors of desorption were 1.5 decades off, mostly too high, which only just passes, but is no better than guessing one value for all. The 16 free-energy barriers to a first reaction on metals were 26% off, mostly too low, which misses (rev-vdW-DF2 was 26% off, mostly too low, and misses). The 14 free-energy barriers to a layer's decomposition on metals were 51% off, mostly too high, which misses, and is no better than guessing one value for all (rev-vdW-DF2 was 50% off, and misses). The worst was four times too high, in a perfect layer that left its fragments no free site, and 3 more layers gave no value. The 10 chances that a precursor reacts at a collision were 4.2 decades off, too high in 8, which misses, and is no better than guessing one value for all (rev-vdW-DF2 was 4.0 decades off, too high in 8, and misses). About half of those references are our estimates from the dose that saturates a face, whereas the calculation is for its best site. The 12 chances that H₂ or CH₄ reacts at a collision with a metal were 1.6 decades off, too high in 12, which passes (rev-vdW-DF2 was 1.0 decades off, too high in 10, and passes). The 43 full layers' densities were 27% off, which misses. On metals the outcome was right for 42 of 43 molecules that react on heating, and 18 of 27 that leave whole, which misses. Another 5 of its slowest cases hadn't ended. No rate was checked for a precursor of Mo, Ru or Hf, on a native oxide, or for any precursor on a layer. These are calculated steps on ideal slabs, and no forecast of whether or where a film grows, even where the methods agree. A rule that we built on such steps called 22 of 50 published cases of selective deposition rightly (44%), where always saying “no selectivity” gets 25."], "members": [{"member": "SiMe₂(NMe₂)₂ [bis(dimethylamino)dimethylsilane]", "note": "C₄H₁₂NSi* + H₂O → C₄H₁₃NOSi + H*. In r²SCAN+rVV10 that rate is 10^-12.9 s⁻¹.", "r²SCAN+rVV10": 2.69, "rev-vdW-DF2": 2.65, "optB88-vdW": 2.66, "HSE06-D3(BJ)": 2.82, "ωB97M-V": 2.76}, {"member": "SiMe₃(NMe₂) [(dimethylamino)trimethylsilane]", "note": "C₃H₉Si* + H₂O → C₃H₁₀OSi + H*. In r²SCAN+rVV10 that rate is 10^-11.2 s⁻¹.", "r²SCAN+rVV10": 2.51, "rev-vdW-DF2": 2.49, "optB88-vdW": 2.47, "HSE06-D3(BJ)": 2.63, "ωB97M-V": 2.57}], "agreement": {"margin": 0.05, "all methods": {"on_each_member's_sign": {"agree": 2, "disagree": 0}, "on_each_pair's_order": {"agree": 1, "disagree": 0}}, "rev-vdW-DF2 against r²SCAN+rVV10": {"on_each_member's_sign": {"agree": 2, "disagree": 0}, "on_each_pair's_order": {"agree": 1, "disagree": 0}, "mean_difference": -0.03, "mean_absolute_difference_as_percent_of_the_mean_size": 1.2, "mean_absolute_difference_in_changes_between_members_as_percent_of_their_mean_size": 11.1}, "optB88-vdW against r²SCAN+rVV10": {"on_each_member's_sign": {"agree": 2, "disagree": 0}, "on_each_pair's_order": {"agree": 1, "disagree": 0}, "mean_difference": -0.035, "mean_absolute_difference_as_percent_of_the_mean_size": 1.3, "mean_absolute_difference_in_changes_between_members_as_percent_of_their_mean_size": 5.6}, "HSE06-D3(BJ) against r²SCAN+rVV10": {"on_each_member's_sign": {"agree": 2, "disagree": 0}, "on_each_pair's_order": {"agree": 1, "disagree": 0}, "mean_difference": 0.125, "mean_absolute_difference_as_percent_of_the_mean_size": 4.8, "mean_absolute_difference_in_changes_between_members_as_percent_of_their_mean_size": 5.6}, "ωB97M-V against r²SCAN+rVV10": {"on_each_member's_sign": {"agree": 2, "disagree": 0}, "on_each_pair's_order": {"agree": 1, "disagree": 0}, "mean_difference": 0.065, "mean_absolute_difference_as_percent_of_the_mean_size": 2.5, "mean_absolute_difference_in_changes_between_members_as_percent_of_their_mean_size": 5.6}}}]}